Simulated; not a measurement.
{"formula": "HfTa2Si2", "space_group": "P4/mbm", "property": "electric field gradients and quadrupole couplings", "method": {"name": "r²SCAN", "program": "dft", "known_error": "In our tests on 74 crystals, 83 quadrupole couplings of various elements lay typically 10% from the measured ones, and within 25% four times in five, though small ones can be far off."}, "notes": ["The gradients are for atoms at rest. Vzz is the tensor's principal value of largest size. A coupling is the size of eQVzz/h, for the isotope's tabulated quadrupole moment Q (Stone, IAEA, INDC(NDS)-0833, 2021).", "Spin–orbit coupling is left out, which can move the gradients at and beside Hf and Ta. In our tests it moved some heavy elements' by next to nothing, and Bi's in Bi₂Se₃ by over half."], "caution": "Some of these results are doubtful; see the notes after them.", "structure": {"cell": {"a": 6.821, "c": 3.485}, "sites": [["Hf", "2a", 0, 0, 0], ["Ta", "4h", 0.1705, 0.6705, 0.5], ["Si", "4g", 0.3747, 0.8747, 0]], "relaxed_in": "r²SCAN", "starting_structure": "a calculated one from the Open Quantum Materials Database"}, "values": {"sites": {"Hf": {"Vzz_1e21_V_per_m2": -8.8, "asymmetry": 0.0, "Vzz_axis": "along c", "isotope": "177Hf", "quadrupole_coupling_size_MHz": 717, "highest_NQR_line_MHz": 154}, "Ta": {"Vzz_1e21_V_per_m2": 4.84, "asymmetry": 0.93, "isotope": "181Ta", "quadrupole_coupling_size_MHz": 371, "highest_NQR_line_MHz": 72.1}, "Si": {"Vzz_1e21_V_per_m2": -1.35, "asymmetry": 1.0}}}, "ground_state": {"method": "r²SCAN", "program": "dft", "energy_above_hull_meV_per_atom": 65, "magnetic_order": "none"}, "notes_on_the_results": {"notes": ["At Ta and Si, a coarser mesh of k-points may change the gradient by up to a quarter, or by 0.04 × 10²¹ V/m² where it is small.", "Where the asymmetry is near 1, Vzz's sign and axis say little."]}, "run_times": {"this_property": ["r²SCAN single point with electric field gradients (10 atoms, 2,400 k-points): 19 s on 16 vCPUs (Intel Xeon).", "r²SCAN single point with electric field gradients (10 atoms, 1,152 k-points): 17 s on 4 vCPUs (AMD EPYC).", "Together these used 6.2 vCPU-minutes."]}}